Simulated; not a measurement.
{"formula": "MnAs", "space_group": "P6_3/mmc", "property": "relaxed structure and ground state", "method": {"name": "r²SCAN", "program": "VASP 6.6.1", "in_general": "The crystal is relaxed with density functional theory in VASP, a plane-wave PAW code, using r²SCAN, a meta-GGA functional, with spin. DFT starts from a learned potential's guess (PET-MAD or PET-OMat) where that lies near the starting structure, and from the starting structure too where the guess goes far. A few collinear magnetic orders are tried wherever a moment survives, and the relaxation keeps the starting symmetry unless such an order lowers it. All this is at 0 K, for perfectly ordered crystals, without zero-point energy, spin–orbit coupling, a Hubbard U or long-range dispersion forces. VASP gives the energies, forces and stresses, and our own optimiser moves the atoms and the cell, with the stress corrected for the finite cutoff.", "caveats": ["In our tests r²SCAN made most magnetic metals' net moments too large, a few by over half. A weak moment can be several times too large, and even a large one may not be real.", "It is sometimes given in P6₃mc, a subgroup of this structure's P6₃/mmc."]}, "notes": ["In our tests r²SCAN made most magnetic metals' net moments too large, a few by over half. A weak moment can be several times too large, and even a large one may not be real."], "values": {"volume_Å3_per_atom": 17.38, "density_g_per_cm3": 6.2, "formation_energy_eV_per_atom": -0.45, "cohesive_energy_eV_per_atom": 3.49, "band_gap_eV": 0.0, "magnetic_order": "ferromagnetic", "net_spin_moment_μB_per_formula_unit": 3.66, "largest_atomic_spin_moment_μB": 3.74}, "structure": {"cell": {"a": 3.749, "c": 5.711}, "sites": [["Mn", "2a", 0, 0, 0], ["As", "2c", "1/3", "2/3", 0.25]], "relaxed_in": "r²SCAN", "starting_structure": "a measured one from the Crystallography Open Database", "before_relaxation": {"space_group": "P6_3/mmc", "cell": {"a": 3.71, "c": 5.691}, "sites": [["Mn", "2a", 0, 0, 0], ["As", "2c", "1/3", "2/3", 0.25]]}}, "measured": ["Measured at an unlisted temperature: a = 3.710 Å and c = 5.691 Å (Wyckoff, Crystal Structures, volume 1, 1963; COD 9008898). That cell is probably in the old kX units, and so may be 0.2% too short. The relaxed volume is 2.5% larger."], "notes_on_the_results": {"notes": ["Relaxed MnAs: space group P6_3/mmc, 4 atoms in the primitive cell, 17.38 Å³ per atom, 6.20 g/cm³", "Neighbours: Mn has 6 As at 2.59 Å and 2 Mn at 2.86 Å [MnAs₆ octahedron]. As has 6 Mn at 2.59 Å.", "Formation energy: −0.450 eV per atom, from antiferromagnetic δ-Mn (space group Im-3m, lower in r²SCAN than its usual form) and black As (space group Cmce, not its usual form).", "Cohesive energy: 3.49 eV per atom, from free atoms. The elements' own are Mn 3.23, As 2.86.", "Magnetism: ferromagnetic, with a net moment of 3.66 μB per formula unit (μ₀M = 1.229 T). The moments within atomic spheres, whose radii are about 0.4 of each atom's shortest bond and so grow with it, are Mn 3.74, As −0.17 μB.", "This is the lowest state found from nine collinear starts. On the structure relaxed from parallel spins, rougher runs with fewer k-points give the states these energies in meV per Mn, by the share of Mn–Mn pairs that are opposed: parallel, 0; half at 2.86 Å, none at 3.74 Å and none at 6.48 Å, +66; all at 2.86 Å, 2/3 at 3.74 Å and 2/3 at 6.48 Å, +79; all at 2.86 Å, 2/3 at 3.74 Å and 1/3 at 6.48 Å, +85. With each relaxed and with the full k-points, the best other state of short period lies 74 meV per Mn higher. An order that turns over less often, as with two layers up and two down, or unevenly, as with one spin in four, lies closer to parallel spins, at +59 meV per Mn with the full k-points, but isn't counted as the best other state. The list leaves out further states, from +91 up.", "Band gap (r²SCAN): none, so it is a metal. The density of states at the Fermi level, averaged over about 0.1 eV, is 0.38 per eV per atom. Its spin polarisation is 5%, in favour of the majority spin."]}, "run_times": {"this_calculation": ["The learned potential PET-OMat, first guess at the structure, which DFT may not use (4 atoms): 8 s on 4 vCPUs (Intel Xeon).", "VASP, r²SCAN single point, 6 runs (spin-polarised, light settings): from 38 s (4 atoms, 100 k-points) to 4.0 min (8 atoms, 243 k-points) on 4 vCPUs, summing to 12 min.", "VASP, r²SCAN single point, 8 runs (spin-polarised): from 4.3 min (8 atoms, 300 k-points, light settings) to 21 min (16 atoms, 216 k-points, light settings) on 16 vCPUs, summing to 78 min.", "The learned potential PET-OMat, finite-difference Hessian to precondition DFT's relaxation, 6 runs: from 7 s (8 atoms) to 10 s (4 atoms) on 4 vCPUs (Intel Xeon), summing to 51 s.", "VASP, r²SCAN relaxation, 6 runs (spin-polarised): from 2.8 min (4 atoms, 384 k-points, 3 steps) to 18 min (8 atoms, 320 k-points, 4 steps) on 16 vCPUs, summing to 64 min.", "VASP, r²SCAN single point with band energies (4 atoms, 1,960 k-points, bands at 138 k-points, spin-polarised): 5.1 min on 16 vCPUs (AMD EPYC).", "Together these used 40 vCPU-hours."]}}